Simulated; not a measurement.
{"material": "amorphous AlLaO₃ on GaN", "family": "amorphous insulators on GaN and silicon carbide", "design": {"channel": "GaN", "host": "Al", "guest": "La", "share": 0.5, "nitrogen": 0}, "what": "one periodic stack of amorphous AlLaO₃ and GaN(0001), with two interfaces", "formula": "Al22Ga120La22H18N120O75", "method": "Quenched from the melt with the learned potential PET-MAD, and partly relaxed in r²SCAN with the channel's inner planes held. The barriers use this stack's line-up, HSE06 edges for the channel, and dielectric-dependent PBE0 edges for the vibrating glass. The channel is two mirrored halves, whose backs are capped with hydrogen and face each other across a gap.", "check_against_measurements": {"summary": "Barriers for holes were compared with 18 photoemission values from three groups, mostly of simple oxides on GaN. A change of insulator within one group's values was 0.63 eV off, against 1.03 eV for predicting no change, but among the metal oxides alone it was hardly better than predicting no change. Barriers for electrons failed the same check (1.6 eV off, no better than no change), and oxynitrides, the interface's own dipole and the other properties are unchecked.", "properties": {"barrier for holes": {"bar": "missed, with an error in a change of 0.63 eV, where 0.5 was allowed and predicting no change gives 1.03", "least_change_taken_as_resolved": "0.65 eV"}}, "failed": {"barrier for electrons": "an error in a change of 1.63 eV, against a bar of 0.50 and 1.60 for predicting no change"}}, "known_limit": "Against 12 measured cases on GaN and SiC, ten of this method's conduction edges were within about 0.8 eV, as often high as low. MgO's was about 3 eV too low, and that of an oxide of Al and Ti 1.5 eV too high. So a change in the barrier for electrons between insulators was no better than predicting none.", "caveats": ["By our own rule, a cell is partly crystallised if its cations' strongest Bragg peak is over half a perfect crystal's. Glassy ones have 0.15 to 0.4 of it, and some lie between.", "The hybrid's gaps of these glasses can miss those of real films by about 2 eV either way. Silica's is 9.9 eV against a measured 8.9 (Afanas'ev and Stesmans, 2000), and MgO's barriers on GaN are 2.3 eV for holes and 0.1 for electrons, against a measured 1.2 and 2.8 (Supardan and colleagues, 2019)."], "against_photoemission": "This very pair wasn't compared. In the check's Al₂O₃ on GaN, the insulator's conduction edge over the channel's valence edge is 0.13 eV above the median of 3 series of measurements (whose values span 0.8 eV), and the barrier for holes is within 0.1 eV of the median of 2 series of measurements (whose values span 0.8 eV). In the check's Al₀.₆₄Ti₀.₃₆O₁.₆₈ on GaN, the insulator's conduction edge over the channel's valence edge is 1.55 eV above one group's measured value, and the barrier for holes is 0.66 eV above one group's measured value. In the check's La₂O₃ on GaN, the barrier for holes is 0.97 eV below one group's measured value. This design may miss by another amount.", "quench_ps": 13.8, "partly_crystallised": false, "strongest_bragg_peak_of_the_cations": 0.251, "barriers_ev": {"electrons": 2.054, "holes": 0.94}, "r2scan_gap_at_one_k_point_ev": 2.396, "largest_force_left_ev_angstrom": 0.118, "structure_from_learned_potential": {"lattice_angstrom": [[9.567, 5.524, 0.0], [-9.567, 5.524, 0.0], [0.0, 0.0, 47.672]], "sites_fractional": [["Ga", 0.0044, 0.5016, 0.5859], ["Ga", 0.1689, 0.8312, 0.5907], ["Ga", 0.9825, 0.9881, 0.5871], ["Ga", 0.1717, 0.3323, 0.5891], ["Ga", 0.3372, 0.6677, 0.5851], ["Ga", 0.3331, 0.1627, 0.5904], ["Ga", 0.5055, 0.5005, 0.5874], ["Ga", 0.6866, 0.8416, 0.587], ["Ga", 0.5052, 0.0023, 0.5878], ["Ga", 0.6682, 0.3353, 0.5871], ["Ga", 0.8364, 0.6668, 0.5919], ["Ga", 0.8367, 0.1722, 0.5871], ["N", 0.1712, 0.67, 0.5738], ["N", 0.3341, 0.9972, 0.5762], ["N", 0.1602, 0.1589, 0.5773], ["N", 0.3362, 0.4966, 0.5746], ["N", 0.5111, 0.8361, 0.5758], ["N", 0.498, 0.3307, 0.5751], ["N", 0.6725, 0.6667, 0.5755], ["N", 0.8355, 0.0119, 0.5715], ["N", 0.6688, 0.1696, 0.574], ["N", 0.8352, 0.5025, 0.5749], ["N", 0.0021, 0.8306, 0.5763], ["N", 0.008, 0.3353, 0.5751], ["Ga", 0.1669, 0.6679, 0.5334], ["Ga", 0.3327, 0.9993, 0.5347], ["Ga", 0.1658, 0.1656, 0.5349], ["Ga", 0.3334, 0.4988, 0.5336], ["Ga", 0.5024, 0.8346, 0.534], ["Ga", 0.4994, 0.3324, 0.5341], ["Ga", 0.6681, 0.6665, 0.5342], ["Ga", 0.8336, 0.0017, 0.5321], ["Ga", 0.667, 0.167, 0.5335], ["Ga", 0.8331, 0.5009, 0.5341], ["Ga", 0.0003, 0.8319, 0.5347], ["Ga", 0.0012, 0.3331, 0.5339], ["N", 0.0, 0.5, 0.5206], ["N", 0.1667, 0.8333, 0.5206], ["N", 0.0, 0.0, 0.5206], ["N", 0.1667, 0.3333, 0.5206], ["N", 0.3333, 0.6667, 0.5206], ["N", 0.3333, 0.1667, 0.5206], ["N", 0.5, 0.5, 0.5206], ["N", 0.6667, 0.8333, 0.5206], ["N", 0.5, 0.0, 0.5206], ["N", 0.6667, 0.3333, 0.5206], ["N", 0.8333, 0.6667, 0.5206], ["N", 0.8333, 0.1667, 0.5206], ["Ga", 0.0, 0.5, 0.4796], ["Ga", 0.1667, 0.8333, 0.4796], ["Ga", 0.0, 0.0, 0.4796], ["Ga", 0.1667, 0.3333, 0.4796], ["Ga", 0.3333, 0.6667, 0.4796], ["Ga", 0.3333, 0.1667, 0.4796], ["Ga", 0.5, 0.5, 0.4796], ["Ga", 0.6667, 0.8333, 0.4796], ["Ga", 0.5, 0.0, 0.4796], ["Ga", 0.6667, 0.3333, 0.4796], ["Ga", 0.8333, 0.6667, 0.4796], ["Ga", 0.8333, 0.1667, 0.4796], ["N", 0.1667, 0.6667, 0.4662], ["N", 0.3333, 1.0, 0.4662], ["N", 0.1667, 0.1667, 0.4662], ["N", 0.3333, 0.5, 0.4662], ["N", 0.5, 0.8333, 0.4662], ["N", 0.5, 0.3333, 0.4662], ["N", 0.6667, 0.6667, 0.4662], ["N", 0.8333, 1.0, 0.4662], ["N", 0.6667, 0.1667, 0.4662], ["N", 0.8333, 0.5, 0.4662], ["N", 0.0, 0.8333, 0.4662], ["N", 1.0, 0.3333, 0.4662], ["Ga", 0.1667, 0.6667, 0.4251], ["Ga", 0.3333, 1.0, 0.4251], ["Ga", 0.1667, 0.1667, 0.4251], ["Ga", 0.3333, 0.5, 0.4251], ["Ga", 0.5, 0.8333, 0.4251], ["Ga", 0.5, 0.3333, 0.4251], ["Ga", 0.6667, 0.6667, 0.4251], ["Ga", 0.8333, 1.0, 0.4251], ["Ga", 0.6667, 0.1667, 0.4251], ["Ga", 0.8333, 0.5, 0.4251], ["Ga", 0.0, 0.8333, 0.4251], ["Ga", 1.0, 0.3333, 0.4251], ["N", 0.0, 0.5, 0.4117], ["N", 0.1667, 0.8333, 0.4117], ["N", 0.0, 0.0, 0.4117], ["N", 0.1667, 0.3333, 0.4117], ["N", 0.3333, 0.6667, 0.4117], ["N", 0.3333, 0.1667, 0.4117], ["N", 0.5, 0.5, 0.4117], ["N", 0.6667, 0.8333, 0.4117], ["N", 0.5, 0.0, 0.4117], ["N", 0.6667, 0.3333, 0.4117], ["N", 0.8333, 0.6667, 0.4117], ["N", 0.8333, 0.1667, 0.4117], ["Ga", 0.0, 0.5, 0.3706], ["Ga", 0.1667, 0.8333, 0.3706], ["Ga", 0.0, 0.0, 0.3706], ["Ga", 0.1667, 0.3333, 0.3706], ["Ga", 0.3333, 0.6667, 0.3706], ["Ga", 0.3333, 0.1667, 0.3706], ["Ga", 0.5, 0.5, 0.3706], ["Ga", 0.6667, 0.8333, 0.3706], ["Ga", 0.5, 0.0, 0.3706], ["Ga", 0.6667, 0.3333, 0.3706], ["Ga", 0.8333, 0.6667, 0.3706], ["Ga", 0.8333, 0.1667, 0.3706], ["N", 0.1667, 0.6667, 0.3572], ["N", 0.3333, 1.0, 0.3572], ["N", 0.1667, 0.1667, 0.3572], ["N", 0.3333, 0.5, 0.3572], ["N", 0.5, 0.8333, 0.3572], ["N", 0.5, 0.3333, 0.3572], ["N", 0.6667, 0.6667, 0.3572], ["N", 0.8333, 1.0, 0.3572], ["N", 0.6667, 0.1667, 0.3572], ["N", 0.8333, 0.5, 0.3572], ["N", 0.0, 0.8333, 0.3572], ["N", 1.0, 0.3333, 0.3572], ["H", 0.3333, 1.0, 0.3358], ["H", 0.1667, 0.1667, 0.3358], ["H", 0.3333, 0.5, 0.3358], ["H", 0.5, 0.8333, 0.3358], ["H", 0.6667, 0.6667, 0.3358], ["H", 0.6667, 0.1667, 0.3358], ["H", 0.8333, 0.5, 0.3358], ["H", 0.0, 0.8333, 0.3358], ["H", 1.0, 0.3333, 0.3358], ["Ga", 0.0008, 0.4973, 0.9991], ["Ga", 0.1704, 0.8336, 0.0018], ["Ga", 0.9968, 0.9926, 0.9996], ["Ga", 0.1671, 0.3288, 0.9981], ["Ga", 0.3324, 0.6643, 0.0025], ["Ga", 0.3311, 0.1646, 0.0024], ["Ga", 0.5053, 0.5027, 0.0003], ["Ga", 0.6612, 0.8337, 0.999], ["Ga", 0.4985, 0.9993, 0.0018], ["Ga", 0.6631, 0.3261, 0.0005], ["Ga", 0.834, 0.663, 0.0021], ["Ga", 0.8317, 0.1641, 0.9991], ["N", 0.1646, 0.6636, 0.0139], ["N", 0.3332, 0.0003, 0.0151], ["N", 0.1612, 0.1621, 0.0128], ["N", 0.3348, 0.4963, 0.0129], ["N", 0.4974, 0.831, 0.0147], ["N", 0.5002, 0.3343, 0.0142], ["N", 0.6686, 0.6701, 0.013], ["N", 0.8315, 0.9966, 0.0124], ["N", 0.6666, 0.1635, 0.0141], ["N", 0.8324, 0.494, 0.0129], ["N", 0.0002, 0.8298, 0.0144], ["N", 0.001, 0.3305, 0.0126], ["Ga", 0.1659, 0.666, 0.0549], ["Ga", 0.3335, 0.0, 0.0554], ["Ga", 0.1653, 0.1663, 0.0543], ["Ga", 0.3333, 0.4986, 0.0543], ["Ga", 0.5003, 0.8332, 0.0551], ["Ga", 0.5005, 0.3338, 0.0549], ["Ga", 0.6667, 0.6676, 0.0545], ["Ga", 0.8331, 0.9997, 0.0538], ["Ga", 0.6672, 0.1664, 0.0547], ["Ga", 0.8336, 0.4987, 0.0544], ["Ga", 0.0003, 0.8336, 0.055], ["Ga", 0.0003, 0.3328, 0.0538], ["N", 0.0, 0.5, 0.0679], ["N", 0.1667, 0.8333, 0.0679], ["N", 0.0, 0.0, 0.0679], ["N", 0.1667, 0.3333, 0.0679], ["N", 0.3333, 0.6667, 0.0679], ["N", 0.3333, 0.1667, 0.0679], ["N", 0.5, 0.5, 0.0679], ["N", 0.6667, 0.8333, 0.0679], ["N", 0.5, 0.0, 0.0679], ["N", 0.6667, 0.3333, 0.0679], ["N", 0.8333, 0.6667, 0.0679], ["N", 0.8333, 0.1667, 0.0679], ["Ga", 0.0, 0.5, 0.109], ["Ga", 0.1667, 0.8333, 0.109], ["Ga", 0.0, 0.0, 0.109], ["Ga", 0.1667, 0.3333, 0.109], ["Ga", 0.3333, 0.6667, 0.109], ["Ga", 0.3333, 0.1667, 0.109], ["Ga", 0.5, 0.5, 0.109], ["Ga", 0.6667, 0.8333, 0.109], ["Ga", 0.5, 0.0, 0.109], ["Ga", 0.6667, 0.3333, 0.109], ["Ga", 0.8333, 0.6667, 0.109], ["Ga", 0.8333, 0.1667, 0.109], ["N", 0.1667, 0.6667, 0.1224], ["N", 0.3333, 1.0, 0.1224], ["N", 0.1667, 0.1667, 0.1224], ["N", 0.3333, 0.5, 0.1224], ["N", 0.5, 0.8333, 0.1224], ["N", 0.5, 0.3333, 0.1224], ["N", 0.6667, 0.6667, 0.1224], ["N", 0.8333, 1.0, 0.1224], ["N", 0.6667, 0.1667, 0.1224], ["N", 0.8333, 0.5, 0.1224], ["N", 0.0, 0.8333, 0.1224], ["N", 1.0, 0.3333, 0.1224], ["Ga", 0.1667, 0.6667, 0.1634], ["Ga", 0.3333, 1.0, 0.1634], ["Ga", 0.1667, 0.1667, 0.1634], ["Ga", 0.3333, 0.5, 0.1634], ["Ga", 0.5, 0.8333, 0.1634], ["Ga", 0.5, 0.3333, 0.1634], ["Ga", 0.6667, 0.6667, 0.1634], ["Ga", 0.8333, 1.0, 0.1634], ["Ga", 0.6667, 0.1667, 0.1634], ["Ga", 0.8333, 0.5, 0.1634], ["Ga", 0.0, 0.8333, 0.1634], ["Ga", 1.0, 0.3333, 0.1634], ["N", 0.0, 0.5, 0.1769], ["N", 0.1667, 0.8333, 0.1769], ["N", 0.0, 0.0, 0.1769], ["N", 0.1667, 0.3333, 0.1769], ["N", 0.3333, 0.6667, 0.1769], ["N", 0.3333, 0.1667, 0.1769], ["N", 0.5, 0.5, 0.1769], ["N", 0.6667, 0.8333, 0.1769], ["N", 0.5, 0.0, 0.1769], ["N", 0.6667, 0.3333, 0.1769], ["N", 0.8333, 0.6667, 0.1769], ["N", 0.8333, 0.1667, 0.1769], ["Ga", 0.0, 0.5, 0.2179], ["Ga", 0.1667, 0.8333, 0.2179], ["Ga", 0.0, 0.0, 0.2179], ["Ga", 0.1667, 0.3333, 0.2179], ["Ga", 0.3333, 0.6667, 0.2179], ["Ga", 0.3333, 0.1667, 0.2179], ["Ga", 0.5, 0.5, 0.2179], ["Ga", 0.6667, 0.8333, 0.2179], ["Ga", 0.5, 0.0, 0.2179], ["Ga", 0.6667, 0.3333, 0.2179], ["Ga", 0.8333, 0.6667, 0.2179], ["Ga", 0.8333, 0.1667, 0.2179], ["N", 0.1667, 0.6667, 0.2313], ["N", 0.3333, 1.0, 0.2313], ["N", 0.1667, 0.1667, 0.2313], ["N", 0.3333, 0.5, 0.2313], ["N", 0.5, 0.8333, 0.2313], ["N", 0.5, 0.3333, 0.2313], ["N", 0.6667, 0.6667, 0.2313], ["N", 0.8333, 1.0, 0.2313], ["N", 0.6667, 0.1667, 0.2313], ["N", 0.8333, 0.5, 0.2313], ["N", 0.0, 0.8333, 0.2313], ["N", 1.0, 0.3333, 0.2313], ["H", 0.3333, 1.0, 0.2527], ["H", 0.1667, 0.1667, 0.2527], ["H", 0.3333, 0.5, 0.2527], ["H", 0.5, 0.8333, 0.2527], ["H", 0.6667, 0.6667, 0.2527], ["H", 0.6667, 0.1667, 0.2527], ["H", 0.8333, 0.5, 0.2527], ["H", 0.0, 0.8333, 0.2527], ["H", 1.0, 0.3333, 0.2527], ["O", 0.3389, 0.654, 0.6231], ["O", 0.0819, 0.0985, 0.7282], ["O", 0.9344, 0.2163, 0.9039], ["O", 0.3045, 0.91, 0.7929], ["O", 0.6143, 0.8571, 0.6661], ["O", 0.2811, 0.2265, 0.8581], ["O", 0.2361, 0.0035, 0.7487], ["O", 0.469, 0.9702, 0.9641], ["O", 0.0481, 0.053, 0.9021], ["La", 0.1526, 0.6675, 0.8905], ["Al", 0.5784, 0.3413, 0.8949], ["O", 0.0853, 0.1016, 0.6662], ["La", 0.1101, 0.6663, 0.8109], ["O", 0.1875, 0.4997, 0.9126], ["O", 0.6357, 0.3035, 0.962], ["Al", 0.0042, 0.8132, 0.9499], ["O", 0.7102, 0.2211, 0.673], ["Al", 0.9617, 0.8738, 0.8184], ["La", 0.8262, 0.889, 0.662], ["O", 0.6648, 0.3205, 0.6258], ["O", 0.8328, 0.8852, 0.6153], ["O", 0.5114, 0.5951, 0.7941], ["Al", 0.2858, 0.0715, 0.8504], ["La", 0.6642, 0.8384, 0.786], ["Al", 0.7907, 0.6889, 0.727], ["O", 0.3448, 0.1818, 0.9641], ["O", 0.1518, 0.9706, 0.8253], ["O", 0.3095, 0.7547, 0.858], ["O", 0.7325, 0.7924, 0.7423], ["La", 0.3396, 0.0149, 0.9314], ["O", 0.6028, 0.1956, 0.899], ["Al", 0.217, 0.0138, 0.7889], ["O", 0.1327, 0.3426, 0.6964], ["La", 0.9817, 0.3546, 0.66], ["La", 0.4483, 0.3993, 0.8242], ["O", 0.3664, 0.3261, 0.6772], ["O", 0.7867, 0.5571, 0.7497], ["O", 0.4279, 0.2944, 0.9158], ["Al", 0.2445, 0.2198, 0.6503], ["O", 0.8511, 0.6639, 0.9627], ["O", 0.7128, 0.6477, 0.6927], ["O", 0.239, 0.967, 0.8814], ["Al", 0.3631, 0.5253, 0.638], ["O", 0.3282, 0.1647, 0.6282], ["O", 0.6245, 0.8353, 0.9608], ["La", 0.0095, 0.5812, 0.7251], ["O", 0.034, 0.7933, 0.9145], ["O", 0.708, 0.4742, 0.9166], ["O", 0.8636, 0.6906, 0.8106], ["Al", 0.7061, 0.5986, 0.9396], ["O", 0.5104, 0.5162, 0.627], ["Al", 0.06, 0.914, 0.8878], ["O", 0.511, 0.8571, 0.8236], ["O", 0.3708, 0.5788, 0.6728], ["La", 0.6329, 0.4555, 0.6596], ["O", 0.8199, 0.158, 0.9606], ["La", 0.1987, 0.2887, 0.9069], ["La", 0.3122, 0.5523, 0.769], ["Al", 0.0558, 0.9423, 0.7433], ["O", 0.0083, 0.5034, 0.6241], ["O", 0.6378, 0.3998, 0.7999], ["O", 0.8453, 0.6404, 0.6316], ["O", 0.7297, 0.735, 0.9183], ["La", 0.7789, 0.3718, 0.8391], ["O", 0.4676, 0.7691, 0.7567], ["Al", 0.7887, 0.5497, 0.7873], ["O", 0.8614, 0.3265, 0.7211], ["O", 0.7223, 0.9247, 0.8813], ["O", 0.5485, 0.5016, 0.9609], ["O", 0.7544, 0.1603, 0.8472], ["Al", 0.3143, 0.4355, 0.6946], ["O", 0.1651, 0.8467, 0.9634], ["Al", 0.0453, 0.1581, 0.6981], ["O", 0.9991, 0.5761, 0.6752], ["La", 0.5451, 0.9812, 0.873], ["O", 0.6405, 0.0317, 0.7253], ["O", 0.9942, 0.5468, 0.8551], ["O", 0.1853, 0.3536, 0.9592], ["La", 0.3534, 0.2499, 0.7419], ["O", 0.8971, 0.471, 0.7935], ["Al", 0.3935, 0.6842, 0.8373], ["O", 0.211, 0.352, 0.6307], ["Al", 0.4666, 0.8227, 0.949], ["O", 0.029, 0.9216, 0.7802], ["Al", 0.7572, 0.1602, 0.7034], ["O", 0.3912, 0.486, 0.7273], ["O", 0.154, 0.7976, 0.6295], ["Al", 0.4958, 0.3276, 0.9508], ["O", 0.478, 0.6068, 0.8543], ["La", 0.5482, 0.757, 0.7108], ["O", 0.5203, 0.2062, 0.7367], ["O", 0.9817, 0.9544, 0.961], ["Al", 0.0043, 0.6438, 0.6413], ["Al", 0.466, 0.9831, 0.8105], ["O", 0.023, 0.4943, 0.9601], ["O", 0.5242, 0.0188, 0.6266], ["Al", 0.6712, 0.1714, 0.638], ["La", 0.3766, 0.8268, 0.6563], ["O", 0.4166, 0.8517, 0.9154], ["O", 0.1557, 0.6341, 0.7609], ["O", 0.828, 0.1794, 0.626], ["O", 0.975, 0.7905, 0.7227], ["La", 0.828, 0.9871, 0.93], ["O", 0.2541, 0.5711, 0.8152], ["O", 0.5935, 0.0602, 0.7847], ["O", 0.3114, 0.2038, 0.7892], ["O", 0.3517, 0.803, 0.7026], ["O", 0.6129, 0.4244, 0.8621], ["La", 0.8246, 0.319, 0.9304], ["La", 0.7027, 0.6956, 0.8718], ["La", 0.4093, 0.9402, 0.7429], ["O", 0.943, 0.8501, 0.8596], ["O", 0.8735, 0.1084, 0.6892], ["O", 0.3278, 0.6617, 0.9627], ["La", 0.713, 0.2651, 0.7615], ["Al", 0.1824, 0.5062, 0.9491], ["O", 0.4453, 0.0816, 0.8381], ["La", 0.91, 0.0948, 0.8577], ["O", 0.8513, 0.9471, 0.8188]]}, "structure_after_r2scan": {"lattice_angstrom": [[9.567, 5.524, 0.0], [-9.567, 5.524, 0.0], [0.0, 0.0, 47.672]], "sites_fractional": [["Ga", 0.0036, 0.5021, 0.5862], ["Ga", 0.1676, 0.832, 0.5906], ["Ga", 0.9821, 0.9895, 0.5875], ["Ga", 0.1714, 0.3335, 0.5894], ["Ga", 0.3365, 0.6686, 0.5852], ["Ga", 0.3316, 0.1634, 0.5906], ["Ga", 0.5047, 0.5019, 0.5877], ["Ga", 0.6865, 0.8431, 0.5875], ["Ga", 0.5042, 0.0032, 0.5879], ["Ga", 0.6673, 0.3362, 0.5874], ["Ga", 0.8352, 0.6672, 0.5917], ["Ga", 0.8356, 0.1729, 0.5874], ["N", 0.1704, 0.6705, 0.5738], ["N", 0.3333, 0.9981, 0.5761], ["N", 0.1595, 0.1603, 0.5771], ["N", 0.3356, 0.4976, 0.5745], ["N", 0.5107, 0.8372, 0.5758], ["N", 0.4972, 0.3319, 0.5753], ["N", 0.672, 0.6683, 0.5755], ["N", 0.8348, 0.0127, 0.5715], ["N", 0.668, 0.1705, 0.5741], ["N", 0.8345, 0.5027, 0.5748], ["N", 0.001, 0.8315, 0.5762], ["N", 0.0073, 0.336, 0.5753], ["Ga", 0.1668, 0.6679, 0.5336], ["Ga", 0.3326, 0.9994, 0.5349], ["Ga", 0.1654, 0.1657, 0.5351], ["Ga", 0.3333, 0.4988, 0.5338], ["Ga", 0.5027, 0.8349, 0.5343], ["Ga", 0.4993, 0.3326, 0.5344], ["Ga", 0.6681, 0.6668, 0.5344], ["Ga", 0.8336, 0.0019, 0.5323], ["Ga", 0.667, 0.1672, 0.5338], ["Ga", 0.833, 0.5009, 0.5342], ["Ga", 0.0001, 0.8322, 0.5349], ["Ga", 0.0012, 0.3332, 0.5342], ["N", 0.0, 0.5, 0.5206], ["N", 0.1667, 0.8333, 0.5206], ["N", 0.0, 0.0, 0.5206], ["N", 0.1667, 0.3333, 0.5206], ["N", 0.3333, 0.6667, 0.5206], ["N", 0.3333, 0.1667, 0.5206], ["N", 0.5, 0.5, 0.5206], ["N", 0.6667, 0.8333, 0.5206], ["N", 0.5, 0.0, 0.5206], ["N", 0.6667, 0.3333, 0.5206], ["N", 0.8333, 0.6667, 0.5206], ["N", 0.8333, 0.1667, 0.5206], ["Ga", 0.0, 0.5, 0.4796], ["Ga", 0.1667, 0.8333, 0.4796], ["Ga", 0.0, 0.0, 0.4796], ["Ga", 0.1667, 0.3333, 0.4796], ["Ga", 0.3333, 0.6667, 0.4796], ["Ga", 0.3333, 0.1667, 0.4796], ["Ga", 0.5, 0.5, 0.4796], ["Ga", 0.6667, 0.8333, 0.4796], ["Ga", 0.5, 0.0, 0.4796], ["Ga", 0.6667, 0.3333, 0.4796], ["Ga", 0.8333, 0.6667, 0.4796], ["Ga", 0.8333, 0.1667, 0.4796], ["N", 0.1667, 0.6667, 0.4662], ["N", 0.3333, 1.0, 0.4662], ["N", 0.1667, 0.1667, 0.4662], ["N", 0.3333, 0.5, 0.4662], ["N", 0.5, 0.8333, 0.4662], ["N", 0.5, 0.3333, 0.4662], ["N", 0.6667, 0.6667, 0.4662], ["N", 0.8333, 1.0, 0.4662], ["N", 0.6667, 0.1667, 0.4662], ["N", 0.8333, 0.5, 0.4662], ["N", 0.0, 0.8333, 0.4662], ["N", 1.0, 0.3333, 0.4662], ["Ga", 0.1667, 0.6667, 0.4251], ["Ga", 0.3333, 1.0, 0.4251], ["Ga", 0.1667, 0.1667, 0.4251], ["Ga", 0.3333, 0.5, 0.4251], ["Ga", 0.5, 0.8333, 0.4251], ["Ga", 0.5, 0.3333, 0.4251], ["Ga", 0.6667, 0.6667, 0.4251], ["Ga", 0.8333, 1.0, 0.4251], ["Ga", 0.6667, 0.1667, 0.4251], ["Ga", 0.8333, 0.5, 0.4251], ["Ga", 0.0, 0.8333, 0.4251], ["Ga", 1.0, 0.3333, 0.4251], ["N", 0.0, 0.5, 0.4117], ["N", 0.1667, 0.8333, 0.4117], ["N", 0.0, 0.0, 0.4117], ["N", 0.1667, 0.3333, 0.4117], ["N", 0.3333, 0.6667, 0.4117], ["N", 0.3333, 0.1667, 0.4117], ["N", 0.5, 0.5, 0.4117], ["N", 0.6667, 0.8333, 0.4117], ["N", 0.5, 0.0, 0.4117], ["N", 0.6667, 0.3333, 0.4117], ["N", 0.8333, 0.6667, 0.4117], ["N", 0.8333, 0.1667, 0.4117], ["Ga", 0.0, 0.5, 0.3706], ["Ga", 0.1667, 0.8333, 0.3706], ["Ga", 0.0, 0.0, 0.3706], ["Ga", 0.1667, 0.3333, 0.3706], ["Ga", 0.3333, 0.6667, 0.3706], ["Ga", 0.3333, 0.1667, 0.3706], ["Ga", 0.5, 0.5, 0.3706], ["Ga", 0.6667, 0.8333, 0.3706], ["Ga", 0.5, 0.0, 0.3706], ["Ga", 0.6667, 0.3333, 0.3706], ["Ga", 0.8333, 0.6667, 0.3706], ["Ga", 0.8333, 0.1667, 0.3706], ["N", 0.1667, 0.6667, 0.3572], ["N", 0.3333, 1.0, 0.3572], ["N", 0.1667, 0.1667, 0.3572], ["N", 0.3333, 0.5, 0.3572], ["N", 0.5, 0.8333, 0.3572], ["N", 0.5, 0.3333, 0.3572], ["N", 0.6667, 0.6667, 0.3572], ["N", 0.8333, 1.0, 0.3572], ["N", 0.6667, 0.1667, 0.3572], ["N", 0.8333, 0.5, 0.3572], ["N", 0.0, 0.8333, 0.3572], ["N", 1.0, 0.3333, 0.3572], ["H", 0.3333, 1.0, 0.3358], ["H", 0.1667, 0.1667, 0.3358], ["H", 0.3333, 0.5, 0.3358], ["H", 0.5, 0.8333, 0.3358], ["H", 0.6667, 0.6667, 0.3358], ["H", 0.6667, 0.1667, 0.3358], ["H", 0.8333, 0.5, 0.3358], ["H", 0.0, 0.8333, 0.3358], ["H", 1.0, 0.3333, 0.3358], ["Ga", 0.0001, 0.498, 0.999], ["Ga", 0.1696, 0.8344, 0.0015], ["Ga", 0.9957, 0.9931, 0.9995], ["Ga", 0.1665, 0.3296, 0.998], ["Ga", 0.3318, 0.6649, 0.0023], ["Ga", 0.3304, 0.1651, 0.0021], ["Ga", 0.5047, 0.5035, 0.0002], ["Ga", 0.6603, 0.8346, 0.9987], ["Ga", 0.4976, 0.9998, 0.0017], ["Ga", 0.662, 0.3264, 0.0005], ["Ga", 0.8334, 0.6635, 0.002], ["Ga", 0.831, 0.1649, 0.9988], ["N", 0.1644, 0.6645, 0.0138], ["N", 0.3324, 0.0009, 0.0151], ["N", 0.1607, 0.1628, 0.0128], ["N", 0.3346, 0.4973, 0.0129], ["N", 0.4966, 0.8314, 0.0147], ["N", 0.4995, 0.3352, 0.0142], ["N", 0.6683, 0.6708, 0.0129], ["N", 0.8306, 0.9973, 0.0125], ["N", 0.6659, 0.1639, 0.0141], ["N", 0.8318, 0.4946, 0.013], ["N", 0.9996, 0.8303, 0.0144], ["N", 0.0005, 0.3312, 0.0127], ["Ga", 0.1658, 0.6662, 0.0546], ["Ga", 0.3334, 0.0001, 0.0552], ["Ga", 0.1652, 0.1664, 0.054], ["Ga", 0.3333, 0.4988, 0.0542], ["Ga", 0.5001, 0.8333, 0.055], ["Ga", 0.5004, 0.3339, 0.0547], ["Ga", 0.6667, 0.6678, 0.0542], ["Ga", 0.8328, 0.9998, 0.0537], ["Ga", 0.6671, 0.1664, 0.0546], ["Ga", 0.8335, 0.4988, 0.0542], ["Ga", 0.0002, 0.8336, 0.0548], ["Ga", 0.0001, 0.3328, 0.0536], ["N", 0.0, 0.5, 0.0679], ["N", 0.1667, 0.8333, 0.0679], ["N", 0.0, 0.0, 0.0679], ["N", 0.1667, 0.3333, 0.0679], ["N", 0.3333, 0.6667, 0.0679], ["N", 0.3333, 0.1667, 0.0679], ["N", 0.5, 0.5, 0.0679], ["N", 0.6667, 0.8333, 0.0679], ["N", 0.5, 0.0, 0.0679], ["N", 0.6667, 0.3333, 0.0679], ["N", 0.8333, 0.6667, 0.0679], ["N", 0.8333, 0.1667, 0.0679], ["Ga", 0.0, 0.5, 0.109], ["Ga", 0.1667, 0.8333, 0.109], ["Ga", 0.0, 0.0, 0.109], ["Ga", 0.1667, 0.3333, 0.109], ["Ga", 0.3333, 0.6667, 0.109], ["Ga", 0.3333, 0.1667, 0.109], ["Ga", 0.5, 0.5, 0.109], ["Ga", 0.6667, 0.8333, 0.109], ["Ga", 0.5, 0.0, 0.109], ["Ga", 0.6667, 0.3333, 0.109], ["Ga", 0.8333, 0.6667, 0.109], ["Ga", 0.8333, 0.1667, 0.109], ["N", 0.1667, 0.6667, 0.1224], ["N", 0.3333, 1.0, 0.1224], ["N", 0.1667, 0.1667, 0.1224], ["N", 0.3333, 0.5, 0.1224], ["N", 0.5, 0.8333, 0.1224], ["N", 0.5, 0.3333, 0.1224], ["N", 0.6667, 0.6667, 0.1224], ["N", 0.8333, 1.0, 0.1224], ["N", 0.6667, 0.1667, 0.1224], ["N", 0.8333, 0.5, 0.1224], ["N", 0.0, 0.8333, 0.1224], ["N", 1.0, 0.3333, 0.1224], ["Ga", 0.1667, 0.6667, 0.1634], ["Ga", 0.3333, 1.0, 0.1634], ["Ga", 0.1667, 0.1667, 0.1634], ["Ga", 0.3333, 0.5, 0.1634], ["Ga", 0.5, 0.8333, 0.1634], ["Ga", 0.5, 0.3333, 0.1634], ["Ga", 0.6667, 0.6667, 0.1634], ["Ga", 0.8333, 1.0, 0.1634], ["Ga", 0.6667, 0.1667, 0.1634], ["Ga", 0.8333, 0.5, 0.1634], ["Ga", 0.0, 0.8333, 0.1634], ["Ga", 1.0, 0.3333, 0.1634], ["N", 0.0, 0.5, 0.1769], ["N", 0.1667, 0.8333, 0.1769], ["N", 0.0, 0.0, 0.1769], ["N", 0.1667, 0.3333, 0.1769], ["N", 0.3333, 0.6667, 0.1769], ["N", 0.3333, 0.1667, 0.1769], ["N", 0.5, 0.5, 0.1769], ["N", 0.6667, 0.8333, 0.1769], ["N", 0.5, 0.0, 0.1769], ["N", 0.6667, 0.3333, 0.1769], ["N", 0.8333, 0.6667, 0.1769], ["N", 0.8333, 0.1667, 0.1769], ["Ga", 0.0, 0.5, 0.2179], ["Ga", 0.1667, 0.8333, 0.2179], ["Ga", 0.0, 0.0, 0.2179], ["Ga", 0.1667, 0.3333, 0.2179], ["Ga", 0.3333, 0.6667, 0.2179], ["Ga", 0.3333, 0.1667, 0.2179], ["Ga", 0.5, 0.5, 0.2179], ["Ga", 0.6667, 0.8333, 0.2179], ["Ga", 0.5, 0.0, 0.2179], ["Ga", 0.6667, 0.3333, 0.2179], ["Ga", 0.8333, 0.6667, 0.2179], ["Ga", 0.8333, 0.1667, 0.2179], ["N", 0.1667, 0.6667, 0.2313], ["N", 0.3333, 1.0, 0.2313], ["N", 0.1667, 0.1667, 0.2313], ["N", 0.3333, 0.5, 0.2313], ["N", 0.5, 0.8333, 0.2313], ["N", 0.5, 0.3333, 0.2313], ["N", 0.6667, 0.6667, 0.2313], ["N", 0.8333, 1.0, 0.2313], ["N", 0.6667, 0.1667, 0.2313], ["N", 0.8333, 0.5, 0.2313], ["N", 0.0, 0.8333, 0.2313], ["N", 1.0, 0.3333, 0.2313], ["H", 0.3333, 1.0, 0.2527], ["H", 0.1667, 0.1667, 0.2527], ["H", 0.3333, 0.5, 0.2527], ["H", 0.5, 0.8333, 0.2527], ["H", 0.6667, 0.6667, 0.2527], ["H", 0.6667, 0.1667, 0.2527], ["H", 0.8333, 0.5, 0.2527], ["H", 0.0, 0.8333, 0.2527], ["H", 1.0, 0.3333, 0.2527], ["O", 0.3395, 0.656, 0.623], ["O", 0.0776, 0.1084, 0.7294], ["O", 0.9266, 0.2177, 0.9037], ["O", 0.2982, 0.915, 0.793], ["O", 0.6149, 0.8631, 0.6666], ["O", 0.2758, 0.2308, 0.8586], ["O", 0.2316, 0.0123, 0.7495], ["O", 0.4657, 0.9697, 0.9642], ["O", 0.0437, 0.0551, 0.9023], ["La", 0.1453, 0.6672, 0.8902], ["Al", 0.5741, 0.3431, 0.8949], ["O", 0.0846, 0.1054, 0.6672], ["La", 0.1037, 0.6703, 0.8112], ["O", 0.1828, 0.4997, 0.9124], ["O", 0.6344, 0.3049, 0.9622], ["Al", 0.0014, 0.8147, 0.9497], ["O", 0.7053, 0.223, 0.6733], ["Al", 0.9567, 0.8764, 0.8185], ["La", 0.8261, 0.8952, 0.6626], ["O", 0.6613, 0.3219, 0.626], ["O", 0.8344, 0.8904, 0.6157], ["O", 0.503, 0.6023, 0.7947], ["Al", 0.281, 0.0764, 0.8505], ["La", 0.6572, 0.847, 0.7858], ["Al", 0.7885, 0.6956, 0.7275], ["O", 0.3447, 0.183, 0.964], ["O", 0.1461, 0.9746, 0.8258], ["O", 0.2993, 0.7561, 0.857], ["O", 0.729, 0.7985, 0.7423], ["La", 0.3378, 0.0159, 0.9309], ["O", 0.5965, 0.1962, 0.8988], ["Al", 0.2115, 0.0193, 0.7895], ["O", 0.1318, 0.3485, 0.696], ["La", 0.9753, 0.3576, 0.6611], ["La", 0.4439, 0.4051, 0.8244], ["O", 0.367, 0.3332, 0.6764], ["O", 0.7852, 0.5634, 0.7498], ["O", 0.4241, 0.2958, 0.9159], ["Al", 0.2416, 0.2218, 0.6505], ["O", 0.8497, 0.6647, 0.9627], ["O", 0.712, 0.6501, 0.6931], ["O", 0.2349, 0.9723, 0.8815], ["Al", 0.362, 0.5271, 0.6384], ["O", 0.3187, 0.1608, 0.6281], ["O", 0.6214, 0.8356, 0.9608], ["La", 0.0049, 0.5886, 0.7253], ["O", 0.0324, 0.7963, 0.9144], ["O", 0.7024, 0.4735, 0.917], ["O", 0.866, 0.6937, 0.8105], ["Al", 0.705, 0.6008, 0.9395], ["O", 0.509, 0.518, 0.627], ["Al", 0.0552, 0.9163, 0.8878], ["O", 0.5025, 0.8604, 0.8234], ["O", 0.3685, 0.583, 0.6728], ["La", 0.6324, 0.4596, 0.6606], ["O", 0.8181, 0.1594, 0.9607], ["La", 0.1974, 0.2906, 0.9058], ["La", 0.3044, 0.5562, 0.7688], ["Al", 0.0512, 0.951, 0.744], ["O", 0.0059, 0.5055, 0.6242], ["O", 0.6322, 0.4058, 0.7997], ["O", 0.8424, 0.6417, 0.631], ["O", 0.7319, 0.7386, 0.9185], ["La", 0.7708, 0.3725, 0.8391], ["O", 0.4599, 0.7726, 0.7563], ["Al", 0.7858, 0.553, 0.7873], ["O", 0.8584, 0.3307, 0.7209], ["O", 0.7169, 0.9275, 0.8817], ["O", 0.5475, 0.5033, 0.961], ["O", 0.7493, 0.1618, 0.8468], ["Al", 0.3136, 0.4399, 0.6946], ["O", 0.1624, 0.8485, 0.9632], ["Al", 0.0433, 0.1646, 0.6987], ["O", 0.9924, 0.5791, 0.6752], ["La", 0.5402, 0.9831, 0.8725], ["O", 0.6391, 0.0358, 0.7262], ["O", 0.9855, 0.5484, 0.8555], ["O", 0.1852, 0.3562, 0.9594], ["La", 0.3525, 0.2584, 0.7436], ["O", 0.8903, 0.4701, 0.7935], ["Al", 0.3857, 0.6862, 0.8367], ["O", 0.2101, 0.3539, 0.6304], ["Al", 0.4637, 0.8232, 0.9487], ["O", 0.0236, 0.9291, 0.7808], ["Al", 0.7527, 0.1631, 0.7038], ["O", 0.3888, 0.4907, 0.7273], ["O", 0.1513, 0.7979, 0.6292], ["Al", 0.4952, 0.3293, 0.9507], ["O", 0.4716, 0.6125, 0.8546], ["La", 0.5441, 0.7615, 0.7112], ["O", 0.5181, 0.2132, 0.737], ["O", 0.9776, 0.9545, 0.9612], ["Al", 0.0004, 0.6456, 0.6413], ["Al", 0.4593, 0.9874, 0.8105], ["O", 0.0212, 0.4947, 0.9602], ["O", 0.5215, 0.0206, 0.6266], ["Al", 0.6677, 0.1731, 0.6383], ["La", 0.3735, 0.8281, 0.6565], ["O", 0.4149, 0.8539, 0.9153], ["O", 0.1508, 0.6417, 0.7609], ["O", 0.8249, 0.1822, 0.6261], ["O", 0.9723, 0.7999, 0.7231], ["La", 0.8255, 0.9894, 0.9296], ["O", 0.245, 0.5699, 0.8152], ["O", 0.5874, 0.063, 0.7847], ["O", 0.305, 0.2087, 0.7906], ["O", 0.3492, 0.8111, 0.7022], ["O", 0.6071, 0.4277, 0.8623], ["La", 0.8228, 0.3197, 0.9299], ["La", 0.6965, 0.7005, 0.8716], ["La", 0.4044, 0.9468, 0.7432], ["O", 0.9381, 0.8539, 0.8597], ["O", 0.8719, 0.1153, 0.6895], ["O", 0.3252, 0.6621, 0.9626], ["La", 0.7114, 0.2686, 0.7617], ["Al", 0.1799, 0.5064, 0.9489], ["O", 0.4401, 0.0866, 0.8382], ["La", 0.9047, 0.0959, 0.8572], ["O", 0.8417, 0.9442, 0.8193]]}, "definitions": "The barrier for holes is the channel's valence edge less the insulator's, and that for electrons is the insulator's conduction edge less the channel's. By our own rule, the glass's valence edge passes over one filled level for every 20 anions, which in oxides usually puts it 0.2 to 0.7 eV under the highest, and with nitrogen can put it further. Its conduction edge passes over up to as many empty levels that are spread over fewer than ten atoms.", "run_times": ["r²SCAN and HSE06 on the channel's crystal (4 atoms): 11 s on 16 vCPUs (Intel Xeon).", "melt, quench and vibrations of the glass with PET-MAD, 6 runs (105 atoms): 854 to 948 s each on 4 vCPUs (Intel Xeon).", "r²SCAN relaxation of the glass in the DFT code, 6 runs (105 atoms): 147 to 746 s each on 16 vCPUs (AMD EPYC, Intel Xeon).", "levels of the glass in the DFT code, once with HSE06 and twice with dielectric-dependent PBE0, 6 runs (105 atoms): 318 to 396 s each on 16 vCPUs (AMD EPYC, Intel Xeon).", "melt and quench of the insulator on the channel with PET-MAD, 10 runs (287 atoms): 740 to 1,982 s each on 16 vCPUs (AMD EPYC, Intel Xeon).", "r²SCAN relaxation of the stack in the DFT code, 10 runs (377 atoms): 359 to 1,280 s each on 16 vCPUs (AMD EPYC, Intel Xeon)."]}